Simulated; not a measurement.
{"series": "Co in place of Si at the dislocations of Si", "what_changes": "the dislocation", "about": "These values are gathered from the members' own records, and the series may have further members that aren't given here. A pair of members is compared in the methods that have both. The methods disagree on it if two put it in opposite orders, each by more than any stated margin, and it's otherwise too close to tell if one is within that margin. Signs are counted likewise. A percentage is null where the mean size is within the margin. Agreement between methods doesn't show that they're right.", "quantities": [{"quantity": "the binding energy at the best place found, with the Fermi level at mid-gap unless a note says otherwise, in eV (positive for attraction)", "methods_and_checks": ["Plane-wave PAW DFT, on periodic arrays of dislocations 1 to 4 nm apart. r²SCAN relaxed the structures, and the other methods are single points. This kind of calculation missed its small check against measurements. In Si, r²SCAN binds neutral O 44% and neutral B 90% more strongly than measured, and neutral Au 53% more weakly, though measurements average over sites. A weaker check of sites, mostly against images of nitride alloys, passed with 9 of 10: in eight cases in GaN, AlN and diamond (four from one experiment) r²SCAN puts the solute on the observed side of the core, as its size alone would, and in GaN it picks the dislocation that gathers more Al, but not the one that gathers more Mg. Binding energies in other hosts, and the charge levels, are unchecked."], "members": [{"member": "30° Shockley partial", "note": "Its charge is −1 at the core and −1 in the perfect crystal. Its record lists doubts.", "r²SCAN": 0.72, "HSE06": 0.99, "dielectric-dependent r²SCAN hybrid": 0.85}, {"member": "90° Shockley partial (double period)", "note": "Its charge is 0 at the core and −1 in the perfect crystal.", "r²SCAN": 0.75, "HSE06": 0.96, "dielectric-dependent r²SCAN hybrid": 0.84}, {"member": "90° Shockley partial (single period)", "note": "Its charge is 0 at the core and −1 in the perfect crystal. Its record lists doubts.", "r²SCAN": 1.19, "HSE06": 1.47, "dielectric-dependent r²SCAN hybrid": 1.32}, {"member": "Frank partial of interstitial type", "note": "Its charge is −1 at the core and −1 in the perfect crystal. The main value in HSE06 and the dielectric-dependent r²SCAN hybrid is for another structure at the core, which was relaxed with 2 μB, while r²SCAN's has 0.", "r²SCAN": 1.54, "HSE06": 1.8, "dielectric-dependent r²SCAN hybrid": 1.67}, {"member": "Frank partial of vacancy type", "note": "Its charge is 0 at the core and −1 in the perfect crystal.", "r²SCAN": 1.74, "HSE06": 1.59, "dielectric-dependent r²SCAN hybrid": 1.59}, {"member": "perfect 60° dislocation (glide set)", "note": "Its charge is 0 at the core and −1 in the perfect crystal. In r²SCAN the clean cell would itself take up charge at that Fermi level, so the neutral line isn't the true reference there.", "r²SCAN": 1.59, "HSE06": 1.84, "dielectric-dependent r²SCAN hybrid": 1.7}, {"member": "Lomer edge dislocation", "note": "Its charge is 0 at the core and −1 in the perfect crystal. Its record lists other doubts.", "r²SCAN": 0.8}, {"member": "perfect screw dislocation (glide set)", "note": "Its charge is 0 at the core and −1 in the perfect crystal.", "r²SCAN": 1.16, "HSE06": 1.42, "dielectric-dependent r²SCAN hybrid": 1.27}]}]}